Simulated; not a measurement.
{"formula": "Nb0.75Ti2.25B4", "space_group": "Immm", "property": "random alloy", "of": {"alloy": "(Nb1-xTix)3B4", "x": 0.75}, "method": {"name": "r²SCAN on a special quasirandom cell of 56 atoms, at 0 K and without the entropy of mixing", "program": "The DFT code, and icet 4.0 for the arrangement", "known_error": "We have no test on such alloys, and in our tests on eight alloys of two metals, the mixing energy missed the measured or fitted one by 17 meV per atom on average, and by 48 in Cu–Au."}, "notes": ["Neither end member was found to have moments, and the cell was calculated without spin.", "Nb is spread evenly over 2 kinds of site, though real atoms may prefer one.", "The formation energy is relative to ω-Ti (lower in r²SCAN than its usual form), bcc Nb and α-rhombohedral B."], "values": {"mixing_energy_meV_per_atom": -23.0, "interaction_parameter_eV_per_shared_site": -0.287, "formation_energy_eV_per_atom": -0.977, "density_g_per_cm3": 5.3, "volume_Å3_per_atom": 9.87, "volume_above_vegards_law_percent": 0.0}, "structure": {"cell": {"a": 3.054, "b": 3.277, "c": 13.813}, "sites": [[{"Nb": 0.25, "Ti": 0.75}, "2a", 0, 0, 0], [{"Nb": 0.25, "Ti": 0.75}, "4j", 0.5, 0, 0.1851], ["B", "4i", 0, 0, 0.4357], ["B", "4j", 0.5, 0, 0.3684]], "relaxed_in": "r²SCAN", "starting_structure": "one between the relaxed Nb3B4 and Ti3B4, both begun in the structure of Nb3B4, which is a calculated one from the Materials Project"}, "ground_state": {"method": "r²SCAN", "program": "dft", "energy_above_hull_meV_per_atom": 7}, "notes_on_the_results": {"notes": ["Among measured and predicted phases the hull is of Ti3B4 (Immm), TiNb3B4 (Pmm2) and TiB2 (P6/mmm), and lies 30 meV per atom below the end members in this structure, from which the mixing energy is taken.", "The mixing energy takes the end members on the cell's own k-points, and would be −23.2 meV per atom with them on their usual meshes. In our tests on small cells of metals, the k-points left errors of up to 4 meV per atom in the mixing energy.", "The structure is the supercell's average, in Nb3B4's symmetry, and the atoms lie up to 0.05 Å from its sites. A learned potential took the relaxation's first steps, and DFT finished it."]}, "run_times": {"this_property": ["r²SCAN single point, 16 runs: from 5 s (7 atoms, 480 k-points, light settings) to 35 s (7 atoms, 1,440 k-points) on 4 vCPUs, summing to 3.8 min.", "r²SCAN single point, 4 runs: from 8 s (14 atoms, 288 k-points, spin-polarised, light settings) to 3.0 min (56 atoms, 180 k-points) on 16 vCPUs (AMD EPYC), summing to 3.5 min.", "r²SCAN relaxation (7 atoms, 512 k-points, 5 steps): 11 s on 4 vCPUs (AMD EPYC).", "r²SCAN relaxation, 4 runs: from 7 s (7 atoms, 1,296 k-points, 5 steps) to 2.0 min (56 atoms, 80 k-points, 5 steps) on 16 vCPUs (AMD EPYC), summing to 2.4 min.", "r²SCAN single point with band energies, 2 runs (7 atoms): 7 s (675 k-points, bands at 535 k-points) and 8 s (640 k-points, bands at 512 k-points) on 16 vCPUs (AMD EPYC).", "The learned potential PET-MAD, first guess at the structure, which DFT may not use (7 atoms): 13 s on 4 vCPUs (AMD EPYC).", "The learned potential PET-MAD, relaxations of the shaken end members, with the choice of their supercell (56 atoms): 22 s on 4 vCPUs (Intel Xeon).", "icet and the learned potential PET-MAD, search for a special quasirandom structure, and its relaxation to start DFT from (56 atoms): 26 s on 4 vCPUs (Intel Xeon).", "Together these used 2.0 vCPU-hours.", "Its runs, timed or not, include those on its pure end members."]}}